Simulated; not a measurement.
{"formula": "FeS2", "space_group": "Pa-3", "property": "the electronic and static permittivities, Born charges and optical vibrations at Γ", "method": {"name": "the dielectric response, starting from the crystal as relaxed in HSEsol", "program": "our DFT code", "run_in": "HSEsol", "as_run": ["Our DFT code calculated the response to a field and the vibrations at Γ by perturbation theory in HSEsol, for the relaxed crystal. The force constants come from a coarser k-mesh than usual, and are corrected by the change that r²SCAN shows between the two."], "by_quantity": ["birefringence: HSEsol, of the electrons alone, at long wavelengths; in size", "refractive index: HSEsol, of the electrons alone, at long wavelengths"], "in_general": "Perturbation theory gives the electronic permittivity and, except in most magnets, the Born charges. Where it can't take the ground state's functional, another stands in. Harmonic vibrations give the ions' part. Against measurements, r²SCAN's electronic permittivity was typically 5% off (HSE06's 2%), at worst 31% high or 66% low, and the top frequency 3%. Across 120 crystals, r²SCAN's static permittivity was typically 4% off below 20, and 21% above. Our DFT code gives the electrons' response and force constants. A repeat uses VASP. Our own scripts take slopes where runs give only forces or Berry phases, impose symmetry and sum rules, find the modes, and apply Gonze and Lee's formulas."}, "notes": ["Our DFT code calculated the response to a field and the vibrations at Γ by perturbation theory in HSEsol, for the relaxed crystal. The force constants come from a coarser k-mesh than usual, and are corrected by the change that r²SCAN shows between the two."], "structure": {"cell": {"a": 5.353}, "sites": [["Fe", "4a", 0, 0, 0], ["S", "8c", 0.3871, 0.3871, 0.3871]], "relaxed_in": "HSEsol", "starting_structure": "a measured one from the Crystallography Open Database"}, "values": {"electronic_permittivity": 10.19, "static_permittivity": 11.4, "refractive_index": 3.193, "birefringence": 0, "lowest_optical_vibration_at_Γ_in_cm⁻¹": 228, "highest_vibration_at_Γ_without_the_longitudinal_shift_in_cm⁻¹": 518, "highest_vibration_at_Γ_with_the_longitudinal_shift_in_cm⁻¹": 518}, "notes_on_the_results": {"notes": ["Electronic permittivity ε∞, with the ions held: 10.19. Well below the gap and above the vibrations, the mean gives a refractive index of 3.193.", "Born charges in e, as means over directions: Fe −2.20 (principal values −2.58, −2.01 and −2.01), S +1.10 (principal values +0.91, +0.91 and +1.48).", "Static permittivity, with the ions free and the cell held: 11.4. Of the 1.21 that the ions add to the mean, 0.94 comes from the vibration at 443 cm⁻¹ (kinetic energy 53% Fe and 47% S), 0.13 from that at 373 cm⁻¹ (73% S and 27% Fe) and 0.11 from that at 314 cm⁻¹ (86% Fe and 14% S). The polar vibrations' mean frequency, weighted by what each adds and taken over inverse squares, is 415 cm⁻¹.", "Optical vibrations at Γ, without the longitudinal shift, in cm⁻¹: 228, 231* (×3), 255 (×2), 314* (×3), 361, 373* (×3), 375 (×2), 383 (×3), 389 (×3), 392* (×3), 403 (×2), 443* (×3), 480, 518 (×3). Those marked * are infrared-active. The lowest one's kinetic energy is 63% Fe and 37% S, and the highest one's 100% S. With the field that a long polar wave brings, the polar vibrations reach 464 cm⁻¹ at most, so the highest frequency is still the 518 of one that isn't polar."]}, "run_times": {"this_calculation": ["Our DFT code, HSEsol DFPT Γ-point phonons with their ground state (12 atoms, 54 k-points): 8.9 min on 16 vCPUs (Intel Xeon).", "Our DFT code, r²SCAN DFPT Γ-point phonons with their ground state, 2 runs (12 atoms): 25 s (54 k-points) and 2.3 min (128 k-points) on 16 vCPUs (Intel Xeon).", "Our DFT code, HSEsol single point (12 atoms, 54 k-points): 38 s on 16 vCPUs (Intel Xeon).", "Our DFT code, HSEsol DFPT permittivity and Born charges with their ground state (12 atoms, 54 k-points): 82 s on 16 vCPUs (Intel Xeon).", "Together these used 3.6 vCPU-hours."]}}